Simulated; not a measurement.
{"formula": "ScHf2Co", "space_group": "Cmcm", "property": "a calculation that gave no result", "of": {"calculation": "magnetocrystalline anisotropy", "settings": {"functional": "r2SCAN", "self-consistent": false}}, "method": {"name": "magnetocrystalline anisotropy, for the crystal as relaxed in r²SCAN", "program": "dft"}, "notes": ["The remaining notes are on the crystal's structure and ground state.", "r²SCAN puts the magnetic metals Cr, Fe and Co too low in energy beside many of their compounds, so one that has been made can seem unstable, most of all where that element is among its competing phases."], "caution": "The crystal's structure or ground state is in some doubt; see the notes after the results.", "structure": {"cell": {"a": 4.321, "b": 10.669, "c": 6.797}, "sites": [["Sc", "4c", 0, 0.0485, 0.25], ["Hf", "8f", 0, 0.3512, 0.0363], ["Co", "4c", 0, 0.7992, 0.25]], "relaxed_in": "r²SCAN", "starting_structure": "a calculated one from the Alexandria database"}, "ground_state": {"method": "r²SCAN", "program": "dft", "energy_above_hull_meV_per_atom": 124, "magnetic_order": "ferromagnetic", "kind_of_order_is_decided_in_this_method": false}, "notes_on_the_results": {"notes": ["The anisotropy is not settled, since the spins' response to spin–orbit coupling could not be solved.", "The remaining notes are on the crystal's structure and ground state.", "The magnetic order is undecided, since the lowest states are too close to rank with confidence. DFT often gives a metal weak moments that the real one lacks, so this one's may not be real."]}, "run_times": {"this_calculation": ["r²SCAN single point with force-theorem magnetic anisotropy, stopped by an error (8 atoms, 300 k-points, spin-polarised): 26 s on 16 vCPUs (AMD EPYC)."]}}